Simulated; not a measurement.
{"formula": "Tl2B4O7", "space_group": "P-1", "property": "electric field gradients and quadrupole couplings", "method": {"name": "r²SCAN", "program": "dft", "known_error": "In our tests on 74 crystals, 83 quadrupole couplings of various elements lay typically 10% from the measured ones, and within 25% four times in five, though small ones can be far off."}, "notes": ["The gradients are for atoms at rest. Vzz is the tensor's principal value of largest size. A coupling is the size of eQVzz/h, for the isotope's tabulated quadrupole moment Q (Stone, IAEA, INDC(NDS)-0833, 2021). A site's number counts its element's sites in the structure's order.", "Spin–orbit coupling is left out, which can move the gradients at and beside Tl. In our tests it moved some heavy elements' by next to nothing, and Bi's in Bi₂Se₃ by over half.", "The remaining notes are on the crystal's structure and ground state.", "The gap in r²SCAN is typically 20 to 30% too narrow, by our tests.", "With spin–orbit coupling a gap in r²SCAN is usually too narrow, so it needn't be nearer the real one than the gap without."], "caution": "Some of these results are doubtful; see the notes after them.", "values": {"sites": {"Tl1": {"Vzz_1e21_V_per_m2": -20.9, "asymmetry": 0.64}, "Tl2": {"Vzz_1e21_V_per_m2": -20.9, "asymmetry": 0.51}, "Tl3": {"Vzz_1e21_V_per_m2": -7.29, "asymmetry": 0.77}, "Tl4": {"Vzz_1e21_V_per_m2": -15.3, "asymmetry": 0.84}, "Tl5": {"Vzz_1e21_V_per_m2": 19.7, "asymmetry": 0.47}, "Tl6": {"Vzz_1e21_V_per_m2": -16.0, "asymmetry": 0.92}, "B1": {"Vzz_1e21_V_per_m2": 2.5, "asymmetry": 0.17, "Vzz_axis": "at 88° to its shortest bond (to O)", "isotope": "11B", "quadrupole_coupling_size_MHz": 2.46, "highest_NQR_line_MHz": 1.24}, "B2": {"Vzz_1e21_V_per_m2": 0.46, "asymmetry": 0.23, "Vzz_axis": "at 87° to its shortest bond (to O)", "isotope": "11B", "quadrupole_coupling_size_MHz": 0.455, "highest_NQR_line_MHz": 0.229}, "B3": {"Vzz_1e21_V_per_m2": -0.49, "asymmetry": 0.62, "Vzz_axis": "at 16° to its shortest bond (to O)", "isotope": "11B", "quadrupole_coupling_size_MHz": 0.483, "highest_NQR_line_MHz": 0.256}, "B4": {"Vzz_1e21_V_per_m2": -0.5, "asymmetry": 0.77, "Vzz_axis": "at 30° to its shortest bond (to O)", "isotope": "11B", "quadrupole_coupling_size_MHz": 0.495, "highest_NQR_line_MHz": 0.271}, "B5": {"Vzz_1e21_V_per_m2": 2.52, "asymmetry": 0.22, "Vzz_axis": "at 89° to its shortest bond (to O)", "isotope": "11B", "quadrupole_coupling_size_MHz": 2.47, "highest_NQR_line_MHz": 1.25}, "B6": {"Vzz_1e21_V_per_m2": -0.49, "asymmetry": 0.96, "Vzz_axis": "at 19° to its shortest bond (to O)", "isotope": "11B", "quadrupole_coupling_size_MHz": 0.479, "highest_NQR_line_MHz": 0.274}, "B7": {"Vzz_1e21_V_per_m2": 2.49, "asymmetry": 0.03, "Vzz_axis": "at 89° to its shortest bond (to O)", "isotope": "11B", "quadrupole_coupling_size_MHz": 2.44, "highest_NQR_line_MHz": 1.22}, "B8": {"Vzz_1e21_V_per_m2": -0.45, "asymmetry": 0.52, "Vzz_axis": "at 31° to its shortest bond (to O)", "isotope": "11B", "quadrupole_coupling_size_MHz": 0.441, "highest_NQR_line_MHz": 0.23}, "B9": {"Vzz_1e21_V_per_m2": 2.82, "asymmetry": 0.23, "Vzz_axis": "at 87° to its shortest bond (to O)", "isotope": "11B", "quadrupole_coupling_size_MHz": 2.77, "highest_NQR_line_MHz": 1.4}, "B10": {"Vzz_1e21_V_per_m2": 2.54, "asymmetry": 0.13, "Vzz_axis": "at 89° to its shortest bond (to O)", "isotope": "11B", "quadrupole_coupling_size_MHz": 2.5, "highest_NQR_line_MHz": 1.25}, "B11": {"Vzz_1e21_V_per_m2": 2.52, "asymmetry": 0.07, "Vzz_axis": "at 89° to its shortest bond (to O)", "isotope": "11B", "quadrupole_coupling_size_MHz": 2.47, "highest_NQR_line_MHz": 1.24}, "B12": {"Vzz_1e21_V_per_m2": 0.33, "asymmetry": 0.37, "Vzz_axis": "at 73° to its shortest bond (to O)", "isotope": "11B", "quadrupole_coupling_size_MHz": 0.32, "highest_NQR_line_MHz": 0.163}, "O1": {"Vzz_1e21_V_per_m2": 8.89, "asymmetry": 0.28, "isotope": "17O", "quadrupole_coupling_size_MHz": 5.5, "highest_NQR_line_MHz": 1.63}, "O2": {"Vzz_1e21_V_per_m2": 8.05, "asymmetry": 0.33, "isotope": "17O", "quadrupole_coupling_size_MHz": 4.98, "highest_NQR_line_MHz": 1.46}, "O3": {"Vzz_1e21_V_per_m2": 7.53, "asymmetry": 0.48, "isotope": "17O", "quadrupole_coupling_size_MHz": 4.66, "highest_NQR_line_MHz": 1.34}, "O4": {"Vzz_1e21_V_per_m2": 8.58, "asymmetry": 0.94, "isotope": "17O", "quadrupole_coupling_size_MHz": 5.31, "highest_NQR_line_MHz": 1.42}, "O5": {"Vzz_1e21_V_per_m2": 8.12, "asymmetry": 0.3, "isotope": "17O", "quadrupole_coupling_size_MHz": 5.02, "highest_NQR_line_MHz": 1.48}, "O6": {"Vzz_1e21_V_per_m2": 8.56, "asymmetry": 0.7, "isotope": "17O", "quadrupole_coupling_size_MHz": 5.3, "highest_NQR_line_MHz": 1.47}, "O7": {"Vzz_1e21_V_per_m2": 8.69, "asymmetry": 0.66, "isotope": "17O", "quadrupole_coupling_size_MHz": 5.38, "highest_NQR_line_MHz": 1.51}, "O8": {"Vzz_1e21_V_per_m2": 6.84, "asymmetry": 0.03, "isotope": "17O", "quadrupole_coupling_size_MHz": 4.23, "highest_NQR_line_MHz": 1.27}, "O9": {"Vzz_1e21_V_per_m2": 8.36, "asymmetry": 0.22, "isotope": "17O", "quadrupole_coupling_size_MHz": 5.17, "highest_NQR_line_MHz": 1.54}, "O10": {"Vzz_1e21_V_per_m2": 7.97, "asymmetry": 0.12, "isotope": "17O", "quadrupole_coupling_size_MHz": 4.93, "highest_NQR_line_MHz": 1.48}, "O11": {"Vzz_1e21_V_per_m2": 8.93, "asymmetry": 0.11, "isotope": "17O", "quadrupole_coupling_size_MHz": 5.53, "highest_NQR_line_MHz": 1.65}, "O12": {"Vzz_1e21_V_per_m2": 7.46, "asymmetry": 0.36, "isotope": "17O", "quadrupole_coupling_size_MHz": 4.62, "highest_NQR_line_MHz": 1.35}, "O13": {"Vzz_1e21_V_per_m2": 8.48, "asymmetry": 0.57, "isotope": "17O", "quadrupole_coupling_size_MHz": 5.25, "highest_NQR_line_MHz": 1.49}, "O14": {"Vzz_1e21_V_per_m2": 8.02, "asymmetry": 0.36, "isotope": "17O", "quadrupole_coupling_size_MHz": 4.97, "highest_NQR_line_MHz": 1.45}, "O15": {"Vzz_1e21_V_per_m2": 7.61, "asymmetry": 0.36, "isotope": "17O", "quadrupole_coupling_size_MHz": 4.71, "highest_NQR_line_MHz": 1.38}, "O16": {"Vzz_1e21_V_per_m2": 7.77, "asymmetry": 0.57, "isotope": "17O", "quadrupole_coupling_size_MHz": 4.81, "highest_NQR_line_MHz": 1.37}, "O17": {"Vzz_1e21_V_per_m2": -8.71, "asymmetry": 0.88, "isotope": "17O", "quadrupole_coupling_size_MHz": 5.39, "highest_NQR_line_MHz": 1.45}, "O18": {"Vzz_1e21_V_per_m2": 8.51, "asymmetry": 0.33, "isotope": "17O", "quadrupole_coupling_size_MHz": 5.27, "highest_NQR_line_MHz": 1.55}, "O19": {"Vzz_1e21_V_per_m2": 8.0, "asymmetry": 0.71, "isotope": "17O", "quadrupole_coupling_size_MHz": 4.95, "highest_NQR_line_MHz": 1.37}, "O20": {"Vzz_1e21_V_per_m2": 7.76, "asymmetry": 0.22, "isotope": "17O", "quadrupole_coupling_size_MHz": 4.8, "highest_NQR_line_MHz": 1.43}, "O21": {"Vzz_1e21_V_per_m2": 8.01, "asymmetry": 0.34, "isotope": "17O", "quadrupole_coupling_size_MHz": 4.96, "highest_NQR_line_MHz": 1.46}}}, "structure": {"cell": {"a": 6.763, "b": 13.257, "c": 13.408, "alpha": 119.16, "beta": 91.88, "gamma": 91.36}, "sites": [["Tl", "2i", 0.0246, 0.103, 0.4476], ["Tl", "2i", 0.1176, 0.041, 0.9112], ["Tl", "2i", 0.219, 0.4793, 0.0594], ["Tl", "2i", 0.3066, 0.5578, 0.4332], ["Tl", "2i", 0.398, 0.8325, 0.3872], ["Tl", "2i", 0.4489, 0.2311, 0.1339], ["B", "2i", 0.0428, 0.71, 0.7851], ["B", "2i", 0.0853, 0.3134, 0.3989], ["B", "2i", 0.0866, 0.3324, 0.7334], ["B", "2i", 0.0959, 0.7587, 0.1674], ["B", "2i", 0.1665, 0.4187, 0.6109], ["B", "2i", 0.1704, 0.7079, 0.9647], ["B", "2i", 0.2131, 0.1571, 0.7301], ["B", "2i", 0.2476, 0.7919, 0.6849], ["B", "2i", 0.2624, 0.5237, 0.8111], ["B", "2i", 0.3573, 0.867, 0.1295], ["B", "2i", 0.4002, 0.1818, 0.3563], ["B", "2i", 0.404, 0.9877, 0.7176], ["O", "2i", 0.0171, 0.6938, 0.8773], ["O", "2i", 0.05, 0.346, 0.6312], ["O", "2i", 0.0708, 0.1583, 0.8004], ["O", "2i", 0.0836, 0.678, 0.0448], ["O", "2i", 0.0926, 0.3424, 0.3066], ["O", "2i", 0.0941, 0.7004, 0.2348], ["O", "2i", 0.1151, 0.718, 0.5876], ["O", "2i", 0.1688, 0.4436, 0.8302], ["O", "2i", 0.1672, 0.4137, 0.5069], ["O", "2i", 0.1964, 0.7806, 0.7859], ["O", "2i", 0.2085, 0.2131, 0.373], ["O", "2i", 0.236, 0.2439, 0.7036], ["O", "2i", 0.2365, 0.9135, 0.7131], ["O", "2i", 0.2697, 0.8238, 0.0215], ["O", "2i", 0.2831, 0.8305, 0.2007], ["O", "2i", 0.2858, 0.5042, 0.7003], ["O", "2i", 0.3325, 0.6267, 0.9008], ["O", "2i", 0.3386, 0.068, 0.6785], ["O", "2i", 0.4395, 0.0799, 0.354], ["O", "2i", 0.4546, 0.7534, 0.6584], ["O", "2i", 0.4847, 0.0554, 0.8388]], "relaxed_in": "r²SCAN", "starting_structure": "a measured one from the Crystallography Open Database"}, "ground_state": {"method": "r²SCAN", "program": "dft", "energy_above_hull_meV_per_atom": 0, "magnetic_order": "none"}, "notes_on_the_results": {"notes": ["By Löwdin's projections, B10's p orbital along the axis of Vzz holds 0.52 electrons, and the two across it 0.62 each on average; B11's p orbital along the axis of Vzz holds 0.53 electrons, and the two across it 0.62 each on average; B9's p orbital along the axis of Vzz holds 0.49 electrons, and the two across it 0.62 each on average. These counts move charge from anions to cations, so they compare only between sites with like neighbours, and to about 0.03 electron. In our tests an imbalance of under 0.2 electron followed the gradient poorly.", "We haven't compared a gradient at Tl1, Tl2, Tl3, Tl4, Tl5 and Tl6 with measurement, so the known error doesn't cover it.", "Where the asymmetry is near 1, Vzz's sign and axis say little.", "The remaining notes are on the crystal's structure and ground state.", "The ground state's band edges weren't searched for again with spin–orbit coupling, so its gap with that may be too wide."]}, "run_times": {"this_property": ["r²SCAN single point with electric field gradients (78 atoms, 48 k-points): 55 s on 16 vCPUs (AMD EPYC).", "r²SCAN single point (78 atoms, 48 k-points): 93 s on 16 vCPUs (AMD EPYC).", "Together these used 39 vCPU-minutes."]}}